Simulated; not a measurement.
{"material": "amorphous SiO₂/largely crystalline HfO₂ with an oxide layer of 50% Li and 50% P", "family": "dipole layers between amorphous silica and largely crystalline hafnia", "design": {"dopant": "Li", "codopant": "P", "share": 50}, "added_cations_1e14_per_cm2": {"Li": 3.63, "P": 3.63}, "method": "Learned potentials made this structure. NEP89 quenched the two films, and PET-MAD relaxed them, and then, with every mass set to 25 u, melted the middle of the stack at 5000 K, held it at 3200 K for 4.5 ps, cooled it to 1400 K in 9 ps and then to 100 K, and relaxed it. r²SCAN at 500 eV (PAW, Γ point, dipole correction) then relaxed it for up to 12 steps, towards 0.12 eV/Å. Atoms tagged 0 stayed where the potentials put them, and those tagged 2 moved as one body. The undoped stacks' and crystalline oxides' values were calculated beforehand in the DFT code, with the same PAW files. A threshold shift is the vacuum step of a blank, which is the same stack with a layer of HfO₂, less this stack's. In trials with P alone, no chain of bonds joined the silica to the hafnia in 3 of 16 cells. The shift of such a cell is that of two separate faces with the oxide between them, and not of a bonded gate stack.", "check_against_measurements": "This method missed its check: for six elements, differences between mean shifts were 0.32 V off, where 0.25 was allowed and predicting no change gives 0.44. That supports a large change's direction, and not its size. The other quantities are unchecked. No measured shift was compared for Li. No measured shift was compared for P.", "limits": "There is no silicon channel, gate metal or fixed charge, and the layer was put at the interface by hand. The potentials have no explicit long-range electrostatics. PET-MAD's energies favour large dipoles more than r²SCAN's do, so it probably exaggerates differences between layers. The slab's free faces can set its gap. The melt's height is fixed by an assumed volume for each oxide, which the added thickness mostly repeats.", "note": "This is one small glass. Its step scatters from glass to glass by 0.6 to 1.2 V, depending on the layer, so only the mean of many is a prediction. A state's shares are as the DFT code divides it among the atoms, and another division would give other shares.", "zero_of_the_shifts": "The blank only adds HfO₂ to HfO₂, which should shift nothing, yet its vacuum step lies 0.26 ± 0.05 V from that of the stack with no layer, for an unknown cause. So the zero of these shifts is unsure by about that much, and those from the blank were mostly more negative than the measured ones.", "threshold_shift_of_all_cells_V": {"mean": -0.717, "standard_error": 0.1, "cells": 127, "mean_from_the_stack_with_no_layer": -0.445}, "r2SCAN": {"vacuum_step_hafnia_less_silica_eV": -1.17, "slab_gap_eV": 4.449, "highest_filled_state_shares": {"O": 0.96, "Si": 0.0, "Hf": 0.04, "Li": 0.0, "P": 0.0}, "lowest_empty_state_shares": {"O": 0.39, "Si": 0.0, "Hf": 0.61, "Li": 0.0, "P": 0.0}, "threshold_shift_V": -0.258, "largest_force_left_eV_per_angstrom": 0.088, "dopants": {"Li": {"effective_coordination_number": 3.3, "oxygen_bond_angstrom": 2.026, "share_of_its_oxygens_on_Si": 0.3, "share_of_its_oxygens_on_Hf": 0.5}, "P": {"effective_coordination_number": 3.95, "oxygen_bond_angstrom": 1.54, "share_of_its_oxygens_on_Si": 0.19, "share_of_its_oxygens_on_Hf": 0.69}}, "Si_O_Si_bridges": 44, "oxygens_on_one_Si": 8, "O_O_bonds": 0}, "structure_from_the_learned_potentials": {"cell_angstrom": [10.5, 10.5, 29.0], "elements": "O Si Si Si O O O Si O O O Si Si O Si O Si Si Si O Si O O Si O O O Si Si O O O O O Si O O Si O O Si O O O O Si O O Si O O O O Si O Si O O O Si Si O O Si O O O O O O O O O O O O O O O Hf O O O Hf O O O Hf O O Hf O Hf O O O O Hf O O O Hf O O Hf O O Hf Hf Hf O O O Hf O Hf O O O O O Hf Hf Hf Hf O O O Hf Hf O O Hf O O O Hf Hf Hf O Hf O O O O Li O P O P O P Li O O O Li Li O O O O P O", "tags": "00111100000110111001000110100110001110100111110011010100111110001101111012212111111212121221211121122221122121122121221212122111122212221121222111111111111111111111", "positions_angstrom": [[3.377, 3.662, 5.946], [4.443, 4.417, 6.93], [7.37, 6.826, 8.896], [3.346, 1.052, 13.95], [8.871, 6.687, 12.549], [2.068, 5.621, 11.191], [4.053, 10.207, 8.395], [3.452, 9.07, 7.392], [10.32, 10.194, 5.76], [0.429, 7.787, 7.043], [9.6, 4.135, 7.257], [3.73, 9.347, 12.131], [5.071, 0.116, 9.565], [0.727, 4.237, 5.302], [4.953, 3.378, 12.685], [4.998, 1.711, 9.462], [1.657, 7.182, 11.28], [1.226, 7.245, 8.391], [0.24, 4.218, 8.376], [9.965, 3.127, 14.916], [5.361, 7.169, 6.874], [0.87, 9.965, 8.214], [9.397, 2.346, 5.269], [10.096, 6.95, 13.562], [0.437, 1.464, 10.15], [4.699, 8.564, 6.488], [8.881, 2.619, 11.774], [9.644, 3.925, 5.67], [10.428, 0.563, 8.89], [2.957, 8.131, 11.426], [9.124, 10.411, 9.568], [4.219, 6.012, 6.807], [7.773, 5.666, 7.902], [6.551, 6.678, 5.882], [2.307, 4.085, 11.676], [5.332, 3.604, 11.044], [10.124, 3.858, 9.798], [0.819, 9.331, 6.714], [4.615, 8.726, 13.364], [2.749, 7.837, 8.229], [1.814, 3.294, 6.149], [8.32, 8.124, 8.801], [4.55, 1.863, 13.204], [2.795, 10.467, 12.828], [4.526, 6.115, 14.176], [5.448, 7.456, 13.861], [6.019, 4.172, 6.537], [0.948, 5.666, 8.487], [7.933, 9.4, 9.739], [6.576, 10.125, 9.272], [9.992, 1.498, 7.636], [0.83, 7.412, 12.646], [1.41, 1.772, 5.738], [4.342, 3.128, 9.81], [2.364, 9.515, 6.264], [7.235, 5.285, 6.392], [3.482, 4.125, 12.803], [2.874, 3.153, 10.464], [0.845, 7.663, 9.946], [10.268, 2.742, 11.008], [7.621, 7.222, 11.722], [4.112, 3.984, 8.454], [5.928, 7.349, 8.402], [10.37, 1.303, 6.055], [7.404, 6.263, 10.417], [0.912, 3.352, 12.034], [1.483, 3.366, 7.747], [7.756, 8.77, 11.241], [4.664, 10.038, 11.013], [6.339, 3.792, 13.346], [6.33, 6.982, 12.629], [8.346, 4.826, 5.276], [9.219, 0.807, 16.69], [3.367, 5.366, 21.914], [10.366, 0.115, 21.911], [8.644, 1.561, 20.064], [6.866, 7.893, 21.724], [1.046, 10.209, 15.833], [8.431, 9.298, 19.652], [1.488, 5.985, 17.7], [1.812, 4.4, 18.862], [3.483, 6.496, 18.24], [5.726, 9.504, 16.804], [10.367, 3.892, 23.299], [0.16, 9.7, 18.465], [8.615, 2.598, 23.671], [10.121, 7.09, 17.895], [1.616, 1.229, 22.193], [0.166, 4.779, 16.631], [5.116, 7.851, 23.679], [3.367, 3.891, 23.296], [5.206, 6.67, 20.082], [5.118, 1.228, 22.193], [6.843, 1.296, 17.829], [1.507, 7.793, 16.499], [3.662, 1.622, 17.944], [3.365, 2.64, 21.71], [6.979, 8.056, 19.705], [5.26, 9.197, 19.654], [1.62, 5.038, 23.73], [3.366, 0.113, 21.908], [8.616, 6.484, 22.211], [1.616, 2.598, 23.664], [5.422, 1.362, 20.02], [2.823, 2.789, 19.299], [8.617, 10.295, 23.727], [10.367, 5.368, 21.918], [5.29, 5.36, 18.482], [10.366, 9.148, 23.306], [10.202, 8.741, 16.513], [3.259, 9.452, 18.187], [5.116, 2.597, 23.665], [10.359, 2.644, 21.712], [10.082, 8.07, 19.652], [5.117, 5.037, 23.729], [3.528, 7.947, 19.585], [10.358, 7.895, 21.724], [8.614, 7.852, 23.686], [7.056, 4.526, 18.877], [6.865, 2.641, 21.711], [4.591, 3.796, 19.33], [8.616, 1.231, 22.196], [6.997, 2.638, 19.573], [5.119, 6.48, 22.207], [6.868, 3.89, 23.299], [1.504, 1.349, 20.072], [4.04, 7.573, 15.934], [8.641, 2.844, 17.838], [5.01, 0.284, 18.351], [3.367, 9.146, 23.302], [6.868, 5.366, 21.916], [1.618, 10.294, 23.724], [10.338, 1.102, 18.973], [5.115, 10.293, 23.725], [1.614, 7.852, 23.678], [8.618, 5.039, 23.731], [0.694, 1.707, 15.781], [2.9, 9.235, 16.262], [6.867, 9.146, 23.305], [0.98, 2.092, 17.655], [1.617, 6.481, 22.207], [6.867, 0.113, 21.911], [3.364, 7.891, 21.722], [8.555, 6.746, 20.106], [1.562, 7.257, 19.818], [8.604, 4.83, 17.726], [2.155, 1.992, 14.516], [8.02, 1.813, 16.862], [6.5, 7.296, 17.703], [6.693, 8.356, 16.558], [10.432, 5.47, 14.216], [4.0, 6.046, 15.658], [6.703, 4.149, 15.16], [6.485, 7.758, 15.125], [7.429, 2.263, 15.57], [9.799, 8.006, 14.709], [8.118, 2.628, 13.594], [7.356, 3.788, 11.476], [5.104, 5.242, 16.395], [8.12, 8.816, 16.666], [2.651, 5.434, 15.904], [8.386, 4.977, 15.668], [9.815, 4.609, 15.368], [3.805, 0.154, 15.219]]}, "structure_after_r2SCAN": {"cell_angstrom": [10.5, 10.5, 29.0], "elements": "O Si Si Si O O O Si O O O Si Si O Si O Si Si Si O Si O O Si O O O Si Si O O O O O Si O O Si O O Si O O O O Si O O Si O O O O Si O Si O O O Si Si O O Si O O O O O O O O O O O O O O O Hf O O O Hf O O O Hf O O Hf O Hf O O O O Hf O O O Hf O O Hf O O Hf Hf Hf O O O Hf O Hf O O O O O Hf Hf Hf Hf O O O Hf Hf O O Hf O O O Hf Hf Hf O Hf O O O O Li O P O P O P Li O O O Li Li O O O O P O", "tags": "00111100000110111001000110100110001110100111110011010100111110001101111012212111111212121221211121122221122121122121221212122111122212221121222111111111111111111111", "positions_angstrom": [[3.377, 3.662, 5.946], [4.443, 4.417, 6.93], [7.378, 6.841, 8.881], [3.349, 1.178, 13.832], [8.94, 6.846, 12.469], [2.054, 5.703, 11.202], [4.053, 10.207, 8.395], [3.452, 9.07, 7.392], [10.32, 10.194, 5.76], [0.429, 7.787, 7.043], [9.6, 4.135, 7.257], [3.76, 9.431, 12.056], [5.102, 0.151, 9.515], [0.727, 4.237, 5.302], [4.976, 3.49, 12.631], [4.988, 1.742, 9.449], [1.683, 7.275, 11.256], [1.226, 7.245, 8.391], [0.24, 4.218, 8.376], [9.975, 3.36, 14.864], [5.361, 7.169, 6.874], [0.87, 9.965, 8.214], [9.397, 2.346, 5.269], [10.135, 7.144, 13.507], [0.444, 1.479, 10.146], [4.699, 8.564, 6.488], [8.897, 2.645, 11.776], [9.644, 3.925, 5.67], [10.428, 0.563, 8.89], [2.996, 8.217, 11.334], [9.136, 10.418, 9.578], [4.219, 6.012, 6.807], [7.773, 5.666, 7.902], [6.551, 6.678, 5.882], [2.309, 4.165, 11.67], [5.353, 3.674, 10.992], [10.111, 3.863, 9.789], [0.819, 9.331, 6.714], [4.621, 8.831, 13.307], [2.749, 7.837, 8.229], [1.814, 3.294, 6.149], [8.319, 8.144, 8.754], [4.577, 1.969, 13.111], [2.822, 10.577, 12.712], [4.534, 6.25, 14.148], [5.466, 7.584, 13.83], [6.019, 4.172, 6.537], [0.948, 5.666, 8.487], [7.919, 9.432, 9.67], [6.6, 10.189, 9.154], [9.992, 1.498, 7.636], [0.899, 7.598, 12.628], [1.41, 1.772, 5.738], [4.337, 3.154, 9.81], [2.364, 9.515, 6.264], [7.235, 5.285, 6.392], [3.511, 4.238, 12.768], [2.878, 3.211, 10.474], [0.832, 7.696, 9.93], [10.283, 2.763, 11.004], [7.632, 7.3, 11.69], [4.112, 3.984, 8.454], [5.928, 7.349, 8.402], [10.37, 1.303, 6.055], [7.42, 6.304, 10.412], [0.92, 3.411, 12.016], [1.483, 3.366, 7.747], [7.693, 8.835, 11.172], [4.759, 10.075, 10.974], [6.363, 3.918, 13.274], [6.375, 7.062, 12.638], [8.346, 4.826, 5.276], [9.212, 1.056, 16.609], [3.355, 5.726, 21.829], [10.354, 0.475, 21.826], [8.636, 1.894, 19.979], [6.854, 8.253, 21.639], [1.038, 10.416, 15.737], [8.444, 9.647, 19.552], [1.482, 6.242, 17.642], [1.834, 4.656, 18.785], [3.481, 6.784, 18.18], [5.722, 9.746, 16.716], [10.355, 4.252, 23.215], [0.182, 9.995, 18.382], [8.603, 2.958, 23.586], [10.117, 7.373, 17.836], [1.604, 1.589, 22.109], [0.12, 5.053, 16.596], [5.104, 8.211, 23.594], [3.355, 4.25, 23.212], [5.207, 7.005, 20.009], [5.106, 1.588, 22.109], [6.839, 1.561, 17.743], [1.493, 8.001, 16.394], [3.672, 1.938, 17.832], [3.353, 2.999, 21.625], [6.987, 8.42, 19.628], [5.248, 9.52, 19.564], [1.608, 5.398, 23.646], [3.354, 0.472, 21.823], [8.604, 6.844, 22.126], [1.604, 2.958, 23.58], [5.384, 1.675, 19.922], [2.869, 3.072, 19.233], [8.605, 10.655, 23.643], [10.355, 5.728, 21.833], [5.317, 5.671, 18.44], [10.354, 9.508, 23.221], [10.199, 8.972, 16.42], [3.254, 9.734, 18.079], [5.104, 2.957, 23.581], [10.347, 3.003, 21.628], [10.091, 8.39, 19.569], [5.105, 5.397, 23.644], [3.526, 8.254, 19.497], [10.346, 8.255, 21.64], [8.602, 8.212, 23.601], [7.085, 4.832, 18.793], [6.853, 3.001, 21.626], [4.631, 4.099, 19.278], [8.604, 1.591, 22.111], [6.978, 2.947, 19.485], [5.107, 6.84, 22.122], [6.856, 4.25, 23.214], [1.49, 1.677, 19.983], [4.039, 7.764, 15.859], [8.637, 3.111, 17.731], [4.998, 0.582, 18.241], [3.355, 9.506, 23.218], [6.856, 5.726, 21.831], [1.606, 10.653, 23.64], [10.331, 1.404, 18.869], [5.103, 10.653, 23.641], [1.602, 8.212, 23.593], [8.606, 5.399, 23.647], [0.697, 1.911, 15.667], [2.891, 9.425, 16.172], [6.855, 9.506, 23.22], [0.979, 2.333, 17.519], [1.605, 6.841, 22.123], [6.855, 0.473, 21.826], [3.352, 8.251, 21.638], [8.54, 7.102, 20.026], [1.558, 7.55, 19.756], [8.615, 5.139, 17.633], [2.157, 2.129, 14.38], [8.017, 2.064, 16.778], [6.513, 7.565, 17.65], [6.697, 8.603, 16.488], [10.483, 5.677, 14.169], [3.997, 6.234, 15.627], [6.711, 4.347, 15.078], [6.489, 7.952, 15.082], [7.417, 2.489, 15.483], [9.798, 8.215, 14.628], [8.084, 2.732, 13.561], [7.386, 3.831, 11.413], [5.103, 5.454, 16.379], [8.122, 9.077, 16.567], [2.648, 5.622, 15.872], [8.381, 5.22, 15.552], [9.817, 4.839, 15.309], [3.808, 0.313, 15.118]]}, "run_times": ["melt and quench of 2 cells with the learned potential PET-MAD, 64 runs (164 atoms): 2,331 to 5,961 s each on 4 vCPUs (AMD EPYC, Intel Xeon).", "r²SCAN relaxation, 128 runs (164 atoms): 110 to 1,378 s each on 16 vCPUs (AMD EPYC, Intel Xeon).", "HSE06 single point, 4 runs (164 atoms): 411 to 694 s each on 16 vCPUs (AMD EPYC, Intel Xeon)."]}